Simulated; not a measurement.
{"formula": "InS", "space_group": "Pnnm", "property": "electric field gradients and quadrupole couplings", "method": {"name": "r²SCAN", "program": "dft", "known_error": "In our tests on 74 crystals, 83 quadrupole couplings of various elements lay typically 10% from the measured ones, and within 25% four times in five, though small ones can be far off."}, "notes": ["The gradients are for atoms at rest. Vzz is the tensor's principal value of largest size. A coupling is the size of eQVzz/h, for the isotope's tabulated quadrupole moment Q (Stone, IAEA, INDC(NDS)-0833, 2021).", "Spin–orbit coupling is left out, which can move the gradients at and beside In. In our tests it moved some heavy elements' by next to nothing, and Bi's in Bi₂Se₃ by over half.", "The remaining notes are on the crystal's structure and ground state.", "The gap in r²SCAN is typically 20 to 30% too narrow, by our tests."], "values": {"sites": {"In": {"Vzz_1e21_V_per_m2": -15.6, "asymmetry": 0.22, "Vzz_axis": "towards a neighbouring In", "isotope": "115In", "quadrupole_coupling_size_MHz": 292, "highest_NQR_line_MHz": 48.4}, "S": {"Vzz_1e21_V_per_m2": -6.41, "asymmetry": 0.4, "isotope": "33S", "quadrupole_coupling_size_MHz": 10.8, "highest_NQR_line_MHz": 5.52}}}, "structure": {"cell": {"a": 4.707, "b": 10.658, "c": 3.963}, "sites": [["In", "4g", 0.124, 0.1194, 0], ["S", "4g", 0.042, 0.6553, 0]], "relaxed_in": "r²SCAN", "starting_structure": "a calculated one from the Materials Project"}, "ground_state": {"method": "r²SCAN", "program": "dft", "energy_above_hull_meV_per_atom": 0, "magnetic_order": "none"}, "notes_on_the_results": {"notes": ["By Löwdin's projections, In's p orbital along the axis of Vzz holds 0.68 electrons, and the two across it 0.44 each on average. These counts move charge from anions to cations, so they compare only between sites with like neighbours, and to about 0.03 electron. They can explain a change of tens of percent in a gradient, but no smaller one.", "The remaining notes are on the crystal's structure and ground state.", "The crystal's relaxation began in space group P2_1/c with 8 atoms in the primitive cell, and ended within 0.03 Å of the higher symmetry of space group Pnnm."]}, "run_times": {"this_property": ["r²SCAN single point with electric field gradients (8 atoms, 192 k-points): 8 s on 4 vCPUs (AMD EPYC).", "r²SCAN single point (8 atoms, 192 k-points): 18 s on 4 vCPUs (Intel Xeon).", "Together these used 1.7 vCPU-minutes."]}}